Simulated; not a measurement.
{"formula": "FeUSe3", "space_group": "Cmcm", "property": "band gap", "method": {"name": "HSE06, without phonons or spin–orbit coupling", "program": "dft", "known_error": "We have no test on such magnets, and in our tests on four magnetic dioxides of actinides HSE06 missed the measured gap by 0.3 eV on average."}, "notes": ["Whether the gap is direct is judged in the zone of the magnetic cell, which is twice as large as the crystal's primitive cell and folds its bands.", "HSE06 can open a false gap in a magnetic chalcogenide, pnictide or intermetallic compound of V, Cr, Fe, Co or Ni that is really a metal, or make a real gap far too wide: in one of our tests three times the measured one.", "Spin–orbit coupling, which is left out, splits a partly filled f shell, and may change this gap markedly.", "The remaining notes are on the crystal's structure and ground state.", "A partly filled 5f shell has several states in r²SCAN, and a calculation can end in one that is up to 0.1 eV per atom above the lowest, with another gap and another ranking of the magnetic orders.", "The ground state's moments on uranium are the spins alone, without the orbital moments that spin–orbit coupling brings. The real moments on uranium, and their order, may be quite different, or they may vanish.", "r²SCAN puts the filled 5f levels of uranium too high and the empty ones too low, so the real gap may be much wider than r²SCAN's.", "r²SCAN can choose the wrong magnetic order, or give one to a crystal that really has none."], "caution": "The crystal's structure or ground state is in some doubt; see the notes after the results.", "values": {"band_gap_eV": 1.34, "gap_type": "direct", "least_direct_gap_eV": 1.34, "band_gap_with_spin_orbit_eV": null}, "structure": {"cell": {"a": 3.962, "b": 12.073, "c": 9.196}, "sites": [["Fe", "4a", 0, 0, 0], ["U", "4c", 0, 0.2408, 0.25], ["Se", "4c", 0, 0.9165, 0.25], ["Se", "8f", 0, 0.3603, 0.5556]], "relaxed_in": "r²SCAN", "starting_structure": "a calculated one from the Materials Project"}, "ground_state": {"method": "r²SCAN", "program": "dft", "energy_above_hull_meV_per_atom": 34, "band_gap_eV": 0.38, "band_gap_with_spin_orbit_eV": 0.37, "magnetic_order": "antiferromagnetic"}, "notes_on_the_results": {"notes": ["HSE06 with spin–orbit coupling isn't set up here for magnets. The change that the coupling makes in r²SCAN would leave a gap of 1.32 eV, but what it does to this partly filled shell there needn't hold in HSE06.", "The remaining notes are on the crystal's structure and ground state.", "The ground state's band edges weren't searched for again with spin–orbit coupling, so its gap with that may be too wide."]}, "run_times": {"this_property": ["HSE06 single point with band energies, 2 runs (20 atoms, 20 k-points, bands at 8 k-points, spin-polarised): 35 to 36 min each on 16 vCPUs (AMD EPYC).", "PBEsol+U single point, 2 runs (20 atoms, 6 k-points, spin-polarised): 25 s to 4.0 min each on 4 vCPUs (AMD EPYC).", "PBEsol+U search for the lowest filling of the orbitals (20 atoms, 6 k-points, spin-polarised, light settings): 4.2 min on 4 vCPUs (AMD EPYC).", "Together these used 20 vCPU-hours."]}}